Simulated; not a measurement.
{"subject": "A step of wet etching: the Si–N bond of Si(OH)₃–N(CH₃)SiH₃, attacked in water by water, helped by H₃PO₄, with 3 further water molecules", "context": "The cluster is a free molecule that stands for one site of SiCN, with no lattice to hold it. The etchant is met in hot phosphoric acid. Clusters and etchants are crossed systematically, so this needn't be a workable etch, and one step's rate isn't a film's etch rate.", "cluster_smiles": "C[N:2]([SiH3])[Si:1](O)(O)O", "etchant_smiles": "[OH2:3].OP(O)(O)=O", "numbered_atoms": "1 is the centre, 2 leaves it, and 3 or an atom like it attacks. Protons on N, O, S and halogens are free to move, so the names are of the starting forms.", "total_charge": 0, "method": {"search": "A learned potential (OrbMol-v2), with a correction for the solvent that we fitted to DFT, searched at random for the complexes, intermediates and saddles, with protons passing directly or by way of the other molecules. It kept only paths on which the named etchant breaks the named bond, though a water may bind the centre too, and which leave the cluster's other bonds whole. So an attack by another of the molecules, on another bond or on a capping group may be faster. Most of that search ran on a quicker network that we taught to copy the potential, which then refined the lowest. All structures are closed shells, so no path by way of radicals, or of the solid's own electrons and holes, was searched.", "structures_and_vibrations": "B3LYP-D4 in PySCF, in a C-PCM continuum of water with SMD's radii (but at least 2 Å for metals), then converged the lowest candidates, followed each saddle downhill to both its ends by relaxations in short steps, and gave the vibrations, by differences of its forces. Its basis is def2-SVP on H to F, and def2-TZVP on heavier atoms without the main groups' f functions, with diffuse functions on N, chalcogens and halogens. Every structure, vibration and energy here is from DFT or beyond. ", "energies": "Final energies are single points by PySCF, in the def2-TZVPD basis with density fitting, in SMD's continuum of water at 25 °C, with SMD18's radii for Br and I and at least 2 Å for each metal. Elements past Kr have def2's scalar-relativistic core potentials, and there is no other relativity, no spin–orbit coupling and no counterpoise correction. The second continuum is C-PCM, with 1.2 times the van der Waals radii (1.32 Å for H, and at least 2.4 Å for metals) and no surface tensions. The values in a vacuum are on the same structures. There most ions with two or more negative charges don't bind their last electrons, which only the basis holds in. CCSD(T) is a composite estimate of its basis limit in a vacuum, with ωB97M-V's solvation energy added: Hartree–Fock in quadruple zeta, MP2's correlation extrapolated from triple and quadruple zeta (both by PySCF), and Psi4's DLPNO-CCSD(T) less its local MP2 in triple zeta, with its normal cut-offs, but for a tight one on pairs and looser ones on triples. The bases are jun-cc-pV(n+d)Z for H, B to F and Al to Cl, cc-pwCVnZ for the d block, and aug-cc-pwCVnZ less its highest diffuse shell for the heavier p block, with core potentials from Cu on. The d block's outer cores and the heavier p block's d shells are correlated, and other cores are frozen. On 14 small reactions of ours, the local approximation was 0.014 eV (0.6% of their mean size) from canonical CCSD(T) on average, and at most 0.04 eV (3%), and bound every complex a little too weakly.", "charges_and_bond_orders": "Charges, Wiberg's bond orders (both in intrinsic atomic orbitals) and frontier levels are ωB97M-V's in SMD. Atoms are numbered by their lines in that point's own structure, and angles are in degrees.", "free_energies": "A free energy adds to each method's energy the zero-point and thermal terms of a rigid rotor and harmonic oscillator, with Grimme's free-rotor entropy for soft modes, at 1 mol/L. Each state is the lowest arrangement that was found for it, with no symmetry number or entropy of conformers, so values are for one bond. Changes of conformer and of hydrogen bonds, the moves of protons away from an intermediate's centre or within the reactants' and products' complexes, and a metal's uptake of water are all taken to be fast.", "barriers_and_rates": "The barrier is the largest rise in free energy along the path, from the separate reactants, their complex, or any intermediate that is reached before that rise's top. B3LYP-D4, with estimated thermal terms, judges which minima off the path are so reached. But where such a minimum seemed deep enough to raise the barrier, and its way in lay within about 30 kJ/mol of that top, ωB97M-V at 25 °C settles it for all methods. Every method's barrier is along the path that is lowest by ωB97M-V, which needn't be its own lowest. Rates are Eyring's, with no tunnelling or recrossing. The continuum is that of pure water at 25 °C at every temperature, which is a rough stand-in for a hot or concentrated bath, and its own entropy is counted in the energy. Bringing molecules together costs a gas's entropy here, so a barrier from the separate reactants probably grows too fast with temperature, by roughly 15 kJ/mol in 100 K, and these rates give no reliable activation energy. One sort of minimum off the path doesn't count towards the barrier: one with another of the molecules on its centre, if breaking the named bond from there was found to be clearly easier than returning to the path."}, "known_errors": "These calculations missed their check against measurements, in every method. On 31 measured rates of molecules in water, ωB97M-V's barriers are 13 kJ/mol (17%) off on average, which is over a hundredfold in rate. It orders 49 of 53 clearly different pairs of molecules' rates rightly, but its differences are about as far off as the measured ones are large. Against 19 etch rates of Si, Ge and their compounds, each taken as one site's barrier, it's 27 kJ/mol (30%) off, and orders only 16 of 21 clear pairs rightly, so it doesn't predict selectivities. Its 22 activation energies are 30 kJ/mol (51%) too low on average. No molecule tested an oxidation, fluoride's attack on Si, or any bond of Si or Ge but Si–O, and nothing tested HfO₂, ZrO₂, a low-k film or any III–V compound but AlN. For Si–N bonds, ωB97M-V's barriers are 38 kJ/mol (40%) too low on average against six etch rates of silicon nitride, and they wrongly make it faster than silica in dilute HF. Water's own path also runs in such a bath, so a barrier above water's doesn't mean that this etchant slows the step. In our own tests, three new searches in place of the one, with an earlier and less thorough way of following them up, moved 102 barriers by 4 kJ/mol (6%) on average, 13 of them by over 10, and by at most 26. Converging and vibrating the structures again in a triple-zeta basis on every atom moved 21 smaller cases' barriers by 1.2 kJ/mol (1.4%) on average, and by at most 4. The forces leave out the grid's response. Adding it, on a finer grid, moved 34 structures' free energies by 0.3 kJ/mol on average (0.4% of a typical barrier), and by at most 3.", "separate_reactants": {"about": "The zero of every level is the cluster alone at 1 mol/L, and the etchant together with its waters at 1 mol/L, each in the continuum.", "cluster": {"centre": "Si4", "centre's_charge": 1.9, "centre's_neighbours": [{"atoms": "Si4–N2", "group": "N(C)(Si), which leaves", "length_ang": 1.706, "bond_order": 0.76, "charge": -1.04, "hydrogen_bonds_accepted": 0}, {"atoms": "Si4–O5", "group": "OH", "length_ang": 1.644, "bond_order": 0.74, "charge": -0.92, "hydrogen_bonds_accepted": 0, "angle_from_the_leaving_atom": 114}, {"atoms": "Si4–O6", "group": "OH", "length_ang": 1.641, "bond_order": 0.74, "charge": -0.91, "hydrogen_bonds_accepted": 0, "angle_from_the_leaving_atom": 111}, {"atoms": "Si4–O7", "group": "OH", "length_ang": 1.643, "bond_order": 0.74, "charge": -0.92, "hydrogen_bonds_accepted": 0, "angle_from_the_leaving_atom": 108}], "highest_filled_eV": -9.445, "lowest_empty_eV": 0.72}, "etchant_with_its_waters": {"molecules": "H₃PO₄ + 4 H₂O", "highest_filled_eV": -11.133}}, "mechanism": "associative: the centre takes a new group, and the bond breaks afterwards", "lowest_path_found": [{"point": "the reactants' complex", "molecules": "Si₂CH₁₀NO₃⁺ + H₂PO₄⁻ + 4 H₂O", "free_energy_at_25_C_kJ_per_mol": {"ωB97M-V": 16.3, "PBE0-D3(BJ)": 5.8, "r²SCAN-D4": 5.0, "LC-ωPBE-D3(BJ)": 11.5, "ωB97M-V in C-PCM": 19.7}, "energy_without_thermal_terms_by_ωB97M-V_kJ_per_mol": -55.0, "centre": "Si4", "centre's_charge": 1.92, "centre's_neighbours": [{"atoms": "Si4–N2", "group": "NH(C)(Si), which leaves", "length_ang": 1.833, "bond_order": 0.53, "charge": -0.84, "hydrogen_bonds_accepted": 0}, {"atoms": "Si4–O5", "group": "OH", "length_ang": 1.616, "bond_order": 0.8, "charge": -0.9, "hydrogen_bonds_accepted": 1, "angle_from_the_leaving_atom": 107}, {"atoms": "Si4–O6", "group": "OH", "length_ang": 1.62, "bond_order": 0.79, "charge": -0.9, "hydrogen_bonds_accepted": 0, "angle_from_the_leaving_atom": 107}, {"atoms": "Si4–O7", "group": "OH", "length_ang": 1.605, "bond_order": 0.83, "charge": -0.93, "hydrogen_bonds_accepted": 0, "angle_from_the_leaving_atom": 106}]}, {"point": "saddle 1", "what": "Between the two ends of its descents, Si4–O15 forms.", "unstable_mode_per_cm": "138i", "that_mode_mostly_changes": ["Si4–O15"], "free_energy_at_25_C_kJ_per_mol": {"ωB97M-V": 31.6, "PBE0-D3(BJ)": 33.9, "r²SCAN-D4": 27.2, "LC-ωPBE-D3(BJ)": 33.4, "ωB97M-V in C-PCM": 33.2}, "energy_without_thermal_terms_by_ωB97M-V_kJ_per_mol": -44.8, "centre": "Si4", "centre's_charge": 1.85, "centre's_neighbours": [{"atoms": "Si4–N2", "group": "NH(C)(Si), which leaves", "length_ang": 1.879, "bond_order": 0.51, "charge": -0.8, "hydrogen_bonds_accepted": 0}, {"atoms": "Si4–O5", "group": "OH", "length_ang": 1.627, "bond_order": 0.77, "charge": -0.89, "hydrogen_bonds_accepted": 1, "angle_from_the_leaving_atom": 97}, {"atoms": "Si4–O6", "group": "OH", "length_ang": 1.639, "bond_order": 0.76, "charge": -0.89, "hydrogen_bonds_accepted": 0, "angle_from_the_leaving_atom": 94}, {"atoms": "Si4–O7", "group": "OH", "length_ang": 1.621, "bond_order": 0.79, "charge": -0.94, "hydrogen_bonds_accepted": 0, "angle_from_the_leaving_atom": 96}, {"atoms": "Si4–O15", "group": "OH₂", "length_ang": 2.317, "bond_order": 0.21, "charge": -0.74, "hydrogen_bonds_accepted": 0, "angle_from_the_leaving_atom": 176}]}, {"point": "intermediate 1", "what": "an adduct", "molecules": "Si₂CH₁₂NO₄⁺ + H₂PO₄⁻ + 3 H₂O", "free_energy_at_25_C_kJ_per_mol": {"ωB97M-V": 20.8, "PBE0-D3(BJ)": 22.6, "r²SCAN-D4": 14.6, "LC-ωPBE-D3(BJ)": 19.8, "ωB97M-V in C-PCM": 23.9}, "energy_without_thermal_terms_by_ωB97M-V_kJ_per_mol": -65.2, "centre": "Si4", "centre's_charge": 1.84, "centre's_neighbours": [{"atoms": "Si4–N2", "group": "NH(C)(Si), which leaves", "length_ang": 1.967, "bond_order": 0.43, "charge": -0.78, "hydrogen_bonds_accepted": 0}, {"atoms": "Si4–O5", "group": "OH", "length_ang": 1.637, "bond_order": 0.77, "charge": -0.93, "hydrogen_bonds_accepted": 0, "angle_from_the_leaving_atom": 90}, {"atoms": "Si4–O6", "group": "OH", "length_ang": 1.653, "bond_order": 0.73, "charge": -0.91, "hydrogen_bonds_accepted": 0, "angle_from_the_leaving_atom": 89}, {"atoms": "Si4–O7", "group": "OH", "length_ang": 1.66, "bond_order": 0.7, "charge": -0.89, "hydrogen_bonds_accepted": 1, "angle_from_the_leaving_atom": 87}, {"atoms": "Si4–O15", "group": "OH₂", "length_ang": 1.9, "bond_order": 0.42, "charge": -0.71, "hydrogen_bonds_accepted": 0, "angle_from_the_leaving_atom": 177}]}, {"point": "saddle 2", "what": "Between the two ends of its descents, H34 moves from O15 to O13.", "unstable_mode_per_cm": "685i", "that_mode_mostly_changes": ["O15–H34", "O13–H34"], "free_energy_at_25_C_kJ_per_mol": {"ωB97M-V": 12.9, "PBE0-D3(BJ)": 12.3, "r²SCAN-D4": 2.1, "LC-ωPBE-D3(BJ)": 10.1, "ωB97M-V in C-PCM": 11.6}, "energy_without_thermal_terms_by_ωB97M-V_kJ_per_mol": -63.0, "note": "By ωB97M-V, with the thermal terms, it lies under a neighbouring minimum, and so is no barrier from that side.", "centre": "Si4", "centre's_charge": 1.84, "centre's_neighbours": [{"atoms": "Si4–N2", "group": "NH(C)(Si), which leaves", "length_ang": 1.994, "bond_order": 0.41, "charge": -0.78, "hydrogen_bonds_accepted": 0}, {"atoms": "Si4–O5", "group": "OH", "length_ang": 1.663, "bond_order": 0.72, "charge": -0.91, "hydrogen_bonds_accepted": 0, "angle_from_the_leaving_atom": 87}, {"atoms": "Si4–O6", "group": "OH", "length_ang": 1.66, "bond_order": 0.72, "charge": -0.91, "hydrogen_bonds_accepted": 0, "angle_from_the_leaving_atom": 88}, {"atoms": "Si4–O7", "group": "OH", "length_ang": 1.665, "bond_order": 0.69, "charge": -0.89, "hydrogen_bonds_accepted": 1, "angle_from_the_leaving_atom": 85}, {"atoms": "Si4–O15", "group": "OH", "length_ang": 1.808, "bond_order": 0.51, "charge": -0.79, "hydrogen_bonds_accepted": 1, "angle_from_the_leaving_atom": 178}], "other_changing_bonds": [{"atoms": "O13–H34", "length_ang": 1.202, "bond_order": 0.42}, {"atoms": "O15–H34", "length_ang": 1.212, "bond_order": 0.41}]}, {"point": "intermediate 2", "what": "an adduct", "molecules": "Si₂CH₁₁NO₄ + H₃PO₄ + 3 H₂O", "free_energy_at_25_C_kJ_per_mol": {"ωB97M-V": 21.2, "PBE0-D3(BJ)": 20.9, "r²SCAN-D4": 16.6, "LC-ωPBE-D3(BJ)": 18.5, "ωB97M-V in C-PCM": 27.4}, "energy_without_thermal_terms_by_ωB97M-V_kJ_per_mol": -64.1, "centre": "Si4", "centre's_charge": 1.85, "centre's_neighbours": [{"atoms": "Si4–N2", "group": "NH(C)(Si), which leaves", "length_ang": 2.009, "bond_order": 0.41, "charge": -0.78, "hydrogen_bonds_accepted": 0}, {"atoms": "Si4–O5", "group": "OH", "length_ang": 1.684, "bond_order": 0.65, "charge": -0.87, "hydrogen_bonds_accepted": 1, "angle_from_the_leaving_atom": 84}, {"atoms": "Si4–O6", "group": "OH", "length_ang": 1.664, "bond_order": 0.72, "charge": -0.91, "hydrogen_bonds_accepted": 0, "angle_from_the_leaving_atom": 86}, {"atoms": "Si4–O7", "group": "OH", "length_ang": 1.687, "bond_order": 0.66, "charge": -0.85, "hydrogen_bonds_accepted": 1, "angle_from_the_leaving_atom": 86}, {"atoms": "Si4–O15", "group": "OH", "length_ang": 1.741, "bond_order": 0.61, "charge": -0.9, "hydrogen_bonds_accepted": 1, "angle_from_the_leaving_atom": 176}]}, {"point": "saddle 3", "what": "Between the two ends of its descents, Si4–N2 breaks.", "unstable_mode_per_cm": "175i", "that_mode_mostly_changes": ["N2–Si4"], "free_energy_at_25_C_kJ_per_mol": {"ωB97M-V": 18.1, "PBE0-D3(BJ)": 20.3, "r²SCAN-D4": 11.0, "LC-ωPBE-D3(BJ)": 21.2, "ωB97M-V in C-PCM": 14.6}, "energy_without_thermal_terms_by_ωB97M-V_kJ_per_mol": -57.8, "note": "By ωB97M-V, with the thermal terms, it lies under a neighbouring minimum, and so is no barrier from that side.", "centre": "Si4", "centre's_charge": 1.88, "centre's_neighbours": [{"atoms": "Si4–N2", "group": "NH(C)(Si), which leaves", "length_ang": 2.405, "bond_order": 0.21, "charge": -0.82, "hydrogen_bonds_accepted": 0}, {"atoms": "Si4–O5", "group": "OH", "length_ang": 1.646, "bond_order": 0.75, "charge": -0.9, "hydrogen_bonds_accepted": 0, "angle_from_the_leaving_atom": 87}, {"atoms": "Si4–O6", "group": "OH", "length_ang": 1.653, "bond_order": 0.73, "charge": -0.91, "hydrogen_bonds_accepted": 0, "angle_from_the_leaving_atom": 78}, {"atoms": "Si4–O7", "group": "OH", "length_ang": 1.653, "bond_order": 0.71, "charge": -0.89, "hydrogen_bonds_accepted": 1, "angle_from_the_leaving_atom": 79}, {"atoms": "Si4–O15", "group": "OH", "length_ang": 1.703, "bond_order": 0.63, "charge": -0.88, "hydrogen_bonds_accepted": 1, "angle_from_the_leaving_atom": 175}]}, {"point": "the products' complex", "molecules": "SiH₄O₄ + H₂PO₄⁻ + SiCH₈N⁺ + 3 H₂O", "free_energy_at_25_C_kJ_per_mol": {"ωB97M-V": -49.6, "PBE0-D3(BJ)": -57.7, "r²SCAN-D4": -59.5, "LC-ωPBE-D3(BJ)": -53.2, "ωB97M-V in C-PCM": -48.3}, "energy_without_thermal_terms_by_ωB97M-V_kJ_per_mol": -120.4, "centre": "Si4", "centre's_charge": 1.94, "centre's_neighbours": [{"atoms": "Si4–N2", "group": "NH₂(C)(Si), which leaves", "length_ang": 4.921, "bond_order": 0, "charge": -0.65, "hydrogen_bonds_accepted": 0}, {"atoms": "Si4–O5", "group": "OH", "length_ang": 1.625, "bond_order": 0.77, "charge": -0.95, "hydrogen_bonds_accepted": 0}, {"atoms": "Si4–O6", "group": "OH", "length_ang": 1.654, "bond_order": 0.69, "charge": -0.89, "hydrogen_bonds_accepted": 1}, {"atoms": "Si4–O7", "group": "OH", "length_ang": 1.627, "bond_order": 0.78, "charge": -0.95, "hydrogen_bonds_accepted": 0}, {"atoms": "Si4–O16", "group": "OH", "length_ang": 1.636, "bond_order": 0.75, "charge": -0.92, "hydrogen_bonds_accepted": 0}]}], "barrier": {"at_25_C_kJ_per_mol": {"ωB97M-V": 31.6, "PBE0-D3(BJ)": 33.9, "r²SCAN-D4": 27.2, "LC-ωPBE-D3(BJ)": 33.4, "ωB97M-V in C-PCM": 33.2}, "range_over_the_methods_kJ_per_mol": 6.7, "that_range_as_percent_of_ωB97M-V's_barrier": 21, "by_ωB97M-V_it_runs": "from the separate reactants to saddle 1", "its_parts_by_ωB97M-V_kJ_per_mol": {"energy_in_a_vacuum": -82.3, "the_continuum": 37.6, "zero_point_energy": 16.4, "thermal_enthalpy": -3.4, "minus_T_times_entropy": 63.3}, "the_same_rise_by_the_structures'_B3LYP-D4_kJ_per_mol": 28.0}, "rates": [{"celsius": 25, "barrier_by_ωB97M-V_kJ_per_mol": 31.6, "log10_of_the_rate_per_second_with_1_mol_per_L_of_etchant": {"ωB97M-V": 7.3, "PBE0-D3(BJ)": 6.8, "r²SCAN-D4": 8.0, "LC-ωPBE-D3(BJ)": 7.0, "ωB97M-V in C-PCM": 7.0}, "log10_of_the_dilute_rate_constant_from_the_separate_reactants_by_ωB97M-V_L_per_mol_s": 7.3}, {"celsius": 80, "barrier_by_ωB97M-V_kJ_per_mol": 43.4, "log10_of_the_rate_per_second_with_1_mol_per_L_of_etchant": {"ωB97M-V": 6.5, "PBE0-D3(BJ)": 6.1, "r²SCAN-D4": 7.1, "LC-ωPBE-D3(BJ)": 6.2, "ωB97M-V in C-PCM": 6.2}}, {"celsius": 160, "barrier_by_ωB97M-V_kJ_per_mol": 60.6, "log10_of_the_rate_per_second_with_1_mol_per_L_of_etchant": {"ωB97M-V": 5.7, "PBE0-D3(BJ)": 5.4, "r²SCAN-D4": 6.2, "LC-ωPBE-D3(BJ)": 5.4, "ωB97M-V in C-PCM": 5.5}}], "other_minima": [{"point": "intermediate 3", "what": "an adduct", "molecules": "Si₂CH₁₂PNO₇ + 4 H₂O", "free_energy_at_25_C_kJ_per_mol": {"ωB97M-V": -4.0, "PBE0-D3(BJ)": 0.1, "r²SCAN-D4": -4.5, "LC-ωPBE-D3(BJ)": -4.3, "ωB97M-V in C-PCM": -5.4}, "energy_without_thermal_terms_by_ωB97M-V_kJ_per_mol": -84.7, "centre": "Si4", "centre's_charge": 1.84, "centre's_neighbours": [{"atoms": "Si4–N2", "group": "NH(C)(Si), which leaves", "length_ang": 2.014, "bond_order": 0.39, "charge": -0.78, "hydrogen_bonds_accepted": 0}, {"atoms": "Si4–O5", "group": "OH", "length_ang": 1.67, "bond_order": 0.69, "charge": -0.91, "hydrogen_bonds_accepted": 1, "angle_from_the_leaving_atom": 88}, {"atoms": "Si4–O6", "group": "OH", "length_ang": 1.658, "bond_order": 0.72, "charge": -0.91, "hydrogen_bonds_accepted": 0, "angle_from_the_leaving_atom": 85}, {"atoms": "Si4–O7", "group": "OH", "length_ang": 1.648, "bond_order": 0.75, "charge": -0.94, "hydrogen_bonds_accepted": 0, "angle_from_the_leaving_atom": 87}, {"atoms": "Si4–O13", "group": "O(P)", "length_ang": 1.803, "bond_order": 0.51, "charge": -0.98, "hydrogen_bonds_accepted": 0, "angle_from_the_leaving_atom": 178}]}], "ways_into_side_wells": [{"from": "the reactants' complex", "to": "intermediate 3", "point": "saddle 4", "what": "Between the two ends of its descents, Si4–O13 forms.", "unstable_mode_per_cm": "122i", "that_mode_mostly_changes": ["Si4–O13"], "free_energy_at_25_C_kJ_per_mol": {"ωB97M-V": 30.0, "PBE0-D3(BJ)": 34.1, "r²SCAN-D4": 26.3, "LC-ωPBE-D3(BJ)": 32.4, "ωB97M-V in C-PCM": 30.5}, "energy_without_thermal_terms_by_ωB97M-V_kJ_per_mol": -48.0, "centre": "Si4", "centre's_charge": 1.85, "centre's_neighbours": [{"atoms": "Si4–N2", "group": "NH(C)(Si), which leaves", "length_ang": 1.894, "bond_order": 0.49, "charge": -0.79, "hydrogen_bonds_accepted": 0}, {"atoms": "Si4–O5", "group": "OH", "length_ang": 1.631, "bond_order": 0.77, "charge": -0.91, "hydrogen_bonds_accepted": 1, "angle_from_the_leaving_atom": 97}, {"atoms": "Si4–O6", "group": "OH", "length_ang": 1.623, "bond_order": 0.79, "charge": -0.9, "hydrogen_bonds_accepted": 0, "angle_from_the_leaving_atom": 93}, {"atoms": "Si4–O7", "group": "OH", "length_ang": 1.624, "bond_order": 0.79, "charge": -0.91, "hydrogen_bonds_accepted": 0, "angle_from_the_leaving_atom": 95}, {"atoms": "Si4–O13", "group": "O(P)", "length_ang": 2.391, "bond_order": 0.2, "charge": -1.03, "hydrogen_bonds_accepted": 1, "angle_from_the_leaving_atom": 178}]}], "net_reaction": {"about": "That bond's reaction with the neutral reagent, between separate molecules in the continuum with no explicit water, each at 1 mol/L but for water, which is pure. Against eight measured equilibria, ωB97M-V's net reactions are 28 kJ/mol (109%) too favourable for the four in which HF replaces a borate's OH, and 6 (47%) off on average for the rest.", "smiles": "CN([SiH3])[Si](O)(O)O + O >> CN[SiH3] + O[Si](O)(O)O", "free_energy_at_25_C_kJ_per_mol": {"ωB97M-V": -44.4, "PBE0-D3(BJ)": -43.2, "r²SCAN-D4": -48.2, "LC-ωPBE-D3(BJ)": -40.9, "CCSD(T)": -43.3, "ωB97M-V in C-PCM": -47.3}, "energy_without_thermal_terms_by_ωB97M-V_kJ_per_mol": -28.4}, "other_saddles_or_held_points": {"about": "These are the structures' own B3LYP-D4 energies, with no thermal terms, above the reactants' complex. None is on the paths above.", "list": [{"between": ["the products' complex", "intermediate 1"], "is_a_saddle": true, "energy_kJ_per_mol": 39.3, "changing_bonds_ang": ["N–Si 2.77", "O–H 1.40", "O–H 1.08"]}]}, "starts_in_the_search": 10923, "doubts": ["Some of these results are doubtful; see the notes after them."], "series": ["Si(OH)₃ bound to N, in which what changes is the group that leaves", "Si(OH)₃–N(CH₃)SiH₃ with each etchant"], "structures_ang": {"the separate cluster": ["C -0.378 1.606 0.671", "N -0.130 0.164 0.416", "Si -0.343 -0.855 1.806", "Si 0.340 -0.279 -1.163", "O -0.777 0.086 -2.314", "O 0.600 -1.896 -1.277", "O 1.667 0.607 -1.555", "H -1.318 1.751 1.228", "H 0.442 2.060 1.254", "H -0.470 2.164 -0.272", "H 0.502 -0.369 2.930", "H 0.029 -2.247 1.472", "H -1.755 -0.811 2.272", "H -1.658 -0.310 -2.240", "H 1.299 -2.305 -0.745", "H 1.951 0.633 -2.481"], "the reactants' complex": ["C -1.592 0.207 -2.129", "N -0.899 0.954 -1.017", "Si -0.390 2.638 -1.540", "Si -1.800 0.863 0.577", "O -1.627 -0.651 1.117", "O -3.344 1.237 0.259", "O -1.193 2.027 1.501", "O -1.457 -2.987 -0.388", "O 0.826 -2.427 -1.551", "P 1.858 -1.613 -0.655", "O 3.217 -1.756 -1.499", "O 1.997 -2.243 0.702", "O 1.533 -0.138 -0.686", "O 0.436 -1.243 2.586", "O 0.986 1.481 2.794", "O 2.874 1.655 0.823", "H -1.899 -0.783 -1.771", "H -0.898 0.084 -2.968", "H -2.477 0.767 -2.457", "H 0.109 2.478 -2.920", "H 0.663 3.085 -0.614", "H -1.598 3.483 -1.486", "H -0.852 -0.897 1.723", "H -3.934 0.619 -0.198", "H -0.333 1.866 2.023", "H -1.625 -2.189 0.162", "H -1.373 -3.718 0.244", "H -0.040 -2.663 -1.089", "H 3.591 -2.653 -1.501", "H 0.029 0.450 -0.854", "H 1.061 -1.667 1.927", "H 0.306 -1.883 3.302", "H 1.712 1.601 2.130", "H 0.889 0.505 2.872", "H 2.422 1.007 0.224", "H 2.820 2.504 0.359"], "saddle 1": ["C -3.134 0.744 0.328", "N -2.001 1.069 -0.604", "Si -2.448 2.499 -1.647", "Si -0.310 1.185 0.209", "O -0.454 -0.134 1.151", "O -0.598 2.674 0.830", "O 0.541 1.060 -1.166", "O -0.366 -2.505 -0.210", "O 4.552 -1.921 -0.681", "P 3.078 -1.430 -0.280", "O 2.275 -2.806 -0.262", "O 2.607 -0.538 -1.391", "O 3.099 -0.821 1.104", "O 1.161 -1.190 2.932", "O 1.730 1.471 1.269", "O -1.816 -1.264 -2.250", "H -2.961 -0.239 0.778", "H -4.082 0.722 -0.229", "H -3.194 1.504 1.117", "H -3.429 1.980 -2.623", "H -1.233 3.001 -2.312", "H -3.061 3.501 -0.758", "H 0.172 -0.402 1.886", "H 0.069 3.068 1.409", "H 1.360 0.484 -1.213", "H -0.491 -1.704 0.356", "H -0.832 -3.225 0.243", "H 5.021 -2.398 0.024", "H 1.276 -2.710 -0.227", "H -1.920 0.254 -1.258", "H 1.958 -1.164 2.344", "H 1.399 -0.664 3.710", "H 2.302 0.656 1.217", "H 2.250 2.168 0.839", "H -1.230 -1.113 -3.008", "H -1.288 -1.814 -1.628"], "intermediate 1": ["C -3.537 1.395 0.720", "N -2.486 0.821 -0.177", "Si -2.562 1.468 -1.878", "Si -0.670 0.840 0.579", "O -1.126 -0.262 1.699", "O -0.834 2.465 0.839", "O -0.150 0.289 -0.898", "O -0.589 -2.404 -1.391", "O 4.233 -2.093 -0.418", "P 2.712 -1.607 -0.328", "O 1.910 -2.913 -0.740", "O 2.425 -0.488 -1.301", "O 2.488 -1.259 1.126", "O 0.589 -1.978 2.903", "O 1.097 0.933 1.271", "O 2.750 2.079 -0.409", "H -3.400 1.005 1.736", "H -4.536 1.119 0.357", "H -3.447 2.487 0.741", "H -3.955 1.933 -2.067", "H -2.265 0.367 -2.811", "H -1.631 2.601 -2.010", "H -0.471 -0.825 2.185", "H -0.132 2.910 1.335", "H 0.812 0.118 -1.066", "H -0.582 -1.424 -1.295", "H -0.783 -2.568 -2.327", "H 4.522 -2.351 -1.310", "H 0.951 -2.749 -1.013", "H -2.682 -0.185 -0.244", "H 1.331 -1.895 2.255", "H 0.238 -2.872 2.777", "H 1.716 1.526 0.738", "H 1.613 0.060 1.311", "H 2.818 1.184 -0.824", "H 3.634 2.274 -0.064"], "saddle 2": ["C -4.095 0.788 -0.116", "N -2.783 0.522 -0.779", "Si -2.404 1.684 -2.123", "Si -1.247 0.269 0.467", "O -1.968 -1.161 0.916", "O -1.652 1.720 1.164", "O -0.315 0.263 -0.913", "O 4.638 -0.050 2.098", "O 4.012 -1.822 0.259", "P 2.528 -1.525 -0.179", "O 2.331 -2.590 -1.325", "O 2.346 -0.113 -0.680", "O 1.576 -1.849 0.987", "O -0.051 -2.127 -2.372", "O 0.130 -0.020 1.603", "O 2.404 1.533 1.480", "H -4.229 0.094 0.722", "H -4.919 0.655 -0.831", "H -4.113 1.816 0.267", "H -1.766 0.949 -3.230", "H -1.576 2.789 -1.610", "H -3.714 2.216 -2.570", "H -1.543 -1.634 1.645", "H -1.158 1.968 1.957", "H 0.672 0.241 -0.819", "H 3.893 0.591 2.020", "H 4.580 -0.401 3.000", "H 4.319 -1.189 0.989", "H 1.427 -2.493 -1.769", "H -2.862 -0.405 -1.216", "H -0.711 -2.774 -2.080", "H -0.288 -1.291 -1.907", "H 0.783 0.713 1.705", "H 0.840 -0.961 1.324", "H 2.436 1.108 0.587", "H 2.481 2.488 1.330"], "intermediate 2": ["C -2.614 -1.298 -0.324", "N -1.578 -0.339 -0.816", "Si -1.938 0.275 -2.484", "Si -1.109 1.123 0.480", "O -0.177 1.719 -0.790", "O -2.742 1.432 0.564", "O -0.455 -0.103 1.437", "O 1.987 0.338 -1.643", "O 0.258 -2.587 1.154", "P 1.412 -2.855 0.112", "O 1.041 -2.025 -1.179", "O 1.518 -4.305 -0.160", "O 2.750 -2.279 0.691", "O 3.212 0.222 0.816", "O -0.594 2.416 1.525", "O 1.999 2.113 2.382", "H -2.418 -1.548 0.725", "H -3.609 -0.844 -0.400", "H -2.592 -2.219 -0.924", "H -2.813 -0.741 -3.114", "H -2.654 1.560 -2.398", "H -0.675 0.381 -3.237", "H 0.175 2.609 -0.634", "H -2.991 2.209 1.084", "H -0.015 0.215 2.238", "H 1.193 0.896 -1.444", "H 2.255 0.541 -2.552", "H -0.023 -1.623 1.260", "H 1.488 -1.130 -1.358", "H -0.706 -0.881 -0.902", "H 2.864 -1.260 0.811", "H 2.911 0.448 -0.091", "H -1.096 2.538 2.344", "H 1.066 2.276 2.092", "H 1.932 1.874 3.318", "H 2.738 0.852 1.416"], "saddle 3": ["C -4.210 0.917 -0.175", "N -2.939 0.551 -0.835", "Si -2.499 1.501 -2.264", "Si -1.095 0.303 0.689", "O -1.514 1.780 1.286", "O -2.008 -1.027 1.050", "O -0.321 0.267 -0.771", "O 4.837 -0.134 1.999", "O 4.122 -1.779 0.121", "P 2.625 -1.488 -0.221", "O 2.332 -2.523 -1.357", "O 2.348 -0.068 -0.613", "O 1.773 -1.904 1.034", "O -0.100 -2.125 -2.204", "O 0.180 -0.015 1.771", "O 2.568 1.468 1.648", "H -4.323 0.349 0.759", "H -5.085 0.722 -0.816", "H -4.213 1.990 0.075", "H -1.715 0.676 -3.204", "H -1.755 2.707 -1.837", "H -3.745 1.951 -2.941", "H -2.170 2.319 0.826", "H -1.677 -1.545 1.801", "H 0.670 0.258 -0.731", "H 4.085 0.507 2.012", "H 4.839 -0.545 2.878", "H 4.469 -1.179 0.873", "H 1.384 -2.437 -1.724", "H -2.976 -0.442 -1.078", "H -0.719 -2.793 -1.870", "H -0.339 -1.292 -1.734", "H 0.849 0.691 1.898", "H 1.126 -1.188 1.371", "H 2.524 1.103 0.733", "H 2.674 2.426 1.549"], "the products' complex": ["C 1.498 -2.961 -1.474", "N 0.421 -1.968 -1.189", "Si -1.035 -2.601 -0.283", "Si -0.757 0.458 2.927", "O 0.472 -0.437 2.354", "O -0.068 1.762 3.676", "O -1.803 0.917 1.768", "O -2.457 0.796 -2.148", "O 1.171 1.588 -2.206", "P 0.849 1.591 -0.650", "O 1.386 0.333 0.007", "O 1.700 2.850 -0.208", "O -0.631 1.820 -0.420", "O 2.009 3.085 2.381", "O -0.329 -0.294 -3.364", "O -1.569 -0.357 4.090", "H 1.890 -3.355 -0.528", "H 2.303 -2.462 -2.028", "H 1.090 -3.783 -2.077", "H -0.514 -3.199 0.959", "H -1.903 -1.436 -0.050", "H -1.650 -3.605 -1.172", "H 0.864 -0.156 1.477", "H -0.652 2.432 4.065", "H 0.111 -1.531 -2.086", "H -2.892 1.531 -2.605", "H -1.400 1.268 0.921", "H 0.657 0.898 -2.719", "H 0.833 -1.149 -0.667", "H 1.818 2.936 0.793", "H 2.831 2.660 2.669", "H 1.292 2.615 2.868", "H -1.214 0.064 -3.082", "H -0.367 -0.425 -4.324", "H -2.121 -1.109 3.829", "H -1.835 1.222 -1.502"], "intermediate 3": ["C -0.083 -3.134 -0.975", "N -0.083 -1.882 -1.788", "Si 1.218 -1.847 -3.048", "Si -0.142 -0.185 -0.706", "O 1.160 -0.768 0.162", "O 0.131 0.576 -2.153", "O -1.668 -0.627 -0.267", "O -3.015 0.609 1.774", "O 2.016 1.522 1.332", "P 0.703 2.203 1.104", "O 0.828 3.634 0.453", "O -0.055 2.551 2.439", "O -0.236 1.365 0.212", "O 0.801 3.326 -2.173", "O 0.329 -1.818 2.599", "O -0.918 0.364 3.580", "H -0.310 -4.004 -1.606", "H -0.837 -3.054 -0.183", "H 0.902 -3.273 -0.513", "H 0.699 -1.205 -4.269", "H 2.418 -1.180 -2.513", "H 1.539 -3.265 -3.338", "H 1.663 -0.059 0.631", "H 0.317 1.539 -2.132", "H -2.118 -0.094 0.433", "H -3.147 1.559 1.636", "H -2.352 0.551 2.499", "H -0.341 1.730 2.956", "H 0.863 3.603 -0.550", "H -0.980 -1.854 -2.287", "H 1.645 3.474 -2.632", "H 0.158 3.888 -2.636", "H -0.301 -2.539 2.446", "H 0.627 -1.547 1.699", "H -0.983 0.300 4.545", "H -0.446 -0.458 3.269"], "saddle 4": ["C 0.014 -3.296 -1.293", "N 0.092 -1.989 -2.035", "Si 1.619 -1.855 -3.048", "Si -0.214 -0.490 -0.919", "O 0.834 -0.898 0.262", "O 0.238 0.571 -2.060", "O -1.791 -0.797 -0.685", "O -2.678 0.276 1.644", "O 1.749 1.319 1.299", "P 0.484 2.139 1.219", "O 0.737 3.577 0.589", "O -0.013 2.557 2.662", "O -0.618 1.439 0.436", "O 0.385 3.315 -2.046", "O -0.667 -1.421 2.709", "O 0.130 0.589 4.370", "H -0.037 -4.125 -2.010", "H -0.884 -3.300 -0.663", "H 0.901 -3.407 -0.660", "H 1.309 -1.020 -4.220", "H 2.671 -1.290 -2.185", "H 1.943 -3.240 -3.447", "H 1.300 -0.123 0.705", "H 0.231 1.549 -1.944", "H -2.253 -0.439 0.110", "H -2.011 0.951 1.362", "H -3.515 0.744 1.784", "H 0.060 1.810 3.344", "H 0.640 3.573 -0.404", "H -0.697 -1.983 -2.697", "H 1.110 3.598 -2.627", "H -0.409 3.754 -2.394", "H -1.496 -0.969 2.451", "H -0.109 -1.359 1.907", "H 1.039 0.441 4.674", "H -0.093 -0.202 3.810"]}, "notes_on_the_results": {"doubts": ["A side branch leads to intermediate 3, with another of the molecules bound to the centre. By our calculation of a like case, in which that molecule is the etchant, breaking the named bond from there, or one like it, is easier than returning to the path. That rival reaction may well be the main one, and the barrier leaves its branch out."]}, "run_times": ["search by a learned potential (OrbMol-v2) plus a model of solvation (36 atoms): 1,091 s on 32 vCPUs (AMD EPYC).", "convergence of saddles, with the descents to their ends, by B3LYP-D4 in C-PCM water, in PySCF, 5 runs (36 atoms): 814 to 1,865 s each on 16 vCPUs (AMD EPYC, Intel Xeon).", "relaxation of the lowest candidates by B3LYP-D4 in C-PCM water, in PySCF, 5 runs (36 atoms): 604 to 968 s each on 16 vCPUs (AMD EPYC, Intel Xeon).", "vibrations by B3LYP-D4 in C-PCM water, in PySCF, 9 runs (36 atoms): 1,441 to 1,833 s each on 32 vCPUs (AMD EPYC, Intel Xeon).", "def2-TZVPD single points in PySCF, in four functionals in SMD water, and in ωB97M-V also in C-PCM and a vacuum, 11 runs (36 atoms): 918 to 1,795 s each on 8 vCPUs (AMD EPYC, Intel Xeon).", "search by a learned potential (OrbMol-v2) plus a model of solvation, 3 runs (16 to 20 atoms): 222 to 636 s each on 16 vCPUs (AMD EPYC, Intel Xeon).", "relaxation of the lowest candidates by B3LYP-D4 in C-PCM water, in PySCF, 4 runs (3 to 16 atoms): 17 to 235 s each on 4 vCPUs (AMD EPYC).", "vibrations by B3LYP-D4 in C-PCM water, in PySCF, 3 runs (16 to 20 atoms): 153 to 352 s each on 16 vCPUs (AMD EPYC, Intel Xeon).", "relaxation of the lowest candidates by B3LYP-D4 in C-PCM water, in PySCF, 2 runs (20 atoms): 146 to 182 s each on 8 vCPUs (AMD EPYC).", "def2-TZVPD single points in PySCF, in four functionals in SMD water, and in ωB97M-V also in C-PCM and a vacuum, 6 runs (3 to 20 atoms): 18 to 464 s each on 4 vCPUs (AMD EPYC, Intel Xeon).", "search by a learned potential (OrbMol-v2) plus a model of solvation, 3 runs (3 to 10 atoms): 10 to 208 s each on 4 vCPUs (AMD EPYC).", "vibrations by B3LYP-D4 in C-PCM water, in PySCF, 3 runs (3 to 10 atoms): 7 to 92 s each on 4 vCPUs (AMD EPYC)."]}